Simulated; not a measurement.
{"formula": "Pd8Bi3Te", "space_group": "Cm", "property": "relaxed structure and formation energy", "method": {"name": "r²SCAN", "program": "dft", "known_error": "On compounds other than oxides and halides in our tests, it missed measured formation enthalpies by 0.06 eV per atom and volumes by 1.6% on average. Its competing phases and elements may have used any of our builds. Put on one zero, their energies agreed within 0.13 meV per atom in nine of ten, but about one magnetic run in fifty ended in another state."}, "notes": ["A learned potential took the relaxation's first steps, and DFT finished it. No distortion of lower symmetry was looked for, except any that an order of spins or orbitals brings, so the crystal may be unstable against one.", "The values with spin–orbit coupling rest on a further run, with no atom moved. All the others leave it out. In our tests on four compounds of Pb, formation energies lay 0.12 eV per atom below measured enthalpies on average without the coupling, and 0.03 below with it.", "The hull is built from a list of measured and predicted phases of these elements, in the same method. Most of those were relaxed by a learned potential and then loosely by DFT, which in a few left the potential's cell as it was.", "In our tests the cohesive energies of 22 transition metals missed by 0.4 eV per atom on average, and a compound carries its elements' errors in proportion.", "Without spin–orbit coupling, which lowers free atoms of Tl, Pb, Bi and Po, the cohesive energy is too high.", "The states at the Fermi level are averaged over about 0.1 eV.", "A label such as Pd1 counts that element's sites, in the structure's order.", "The formation energy is relative to fcc Pd (ferromagnetic in r²SCAN, unlike the real metal; the moments lower that metal by about 10 meV per Pd atom), rhombohedral Bi and trigonal Te.", "Our list of phases has no other structure of this formula, so none was compared."], "structure": {"cell": {"a": 8.802, "b": 7.251, "c": 8.52, "beta": 117.08}, "sites": [["Pd", "2a", 0, 0, 0], ["Pd", "2a", 0.0878, 0, 0.7099], ["Pd", "2a", 0.1845, 0, 0.3975], ["Pd", "2a", 0.7204, 0, 0.4292], ["Pd", "4b", 0.184, 0.3043, 0.93], ["Pd", "4b", 0.4759, 0.2123, 0.4687], ["Bi", "2a", 0.3512, 0, 0.1648], ["Bi", "4b", 0.3355, 0.2448, 0.7069], ["Te", "2a", 0.857, 0, 0.217]], "relaxed_in": "r²SCAN", "before_relaxation": {"source": "a calculated one from the Alexandria database", "space_group": "Cm", "cell": {"a": 8.835, "b": 7.272, "c": 8.68, "beta": 116.99}, "sites": [["Pd", "2a", 0, 0, 0], ["Pd", "2a", 0.0842, 0, 0.7084], ["Pd", "2a", 0.1831, 0, 0.3952], ["Pd", "2a", 0.7198, 0, 0.4269], ["Pd", "4b", 0.1842, 0.3034, 0.9298], ["Pd", "4b", 0.4732, 0.2146, 0.4641], ["Bi", "2a", 0.3535, 0, 0.1633], ["Bi", "4b", 0.3335, 0.2447, 0.7052], ["Te", "2a", 0.8551, 0, 0.2143]]}}, "values": {"formation_energy_eV_per_atom": -0.187, "energy_above_hull_meV_per_atom": 104, "cohesive_energy_eV_per_atom": 3.68, "band_gap_eV": 0.0, "states_at_fermi_level_per_eV_per_atom": 0.5, "unenhanced_sommerfeld_coefficient_mJ_per_K2_per_mol_of_atoms": 1.18, "density_g_per_cm3": 11.01, "volume_Å3_per_atom": 20.17, "magnetic_order": "none", "formation_energy_with_spin_orbit_eV_per_atom": -0.142, "band_gap_with_spin_orbit_eV": 0.0, "states_at_fermi_level_with_spin_orbit_per_eV_per_atom": 0.52, "dimensions_of_bonding": 3, "is_polar": true, "nearest_neighbours_Å": {"Pd–Te": 2.58, "Pd–Bi": 2.75, "Pd–Pd": 2.77}, "neighbours": {"Pd1 and Pd3": "1 Te at 2.58 to 2.67 Å, 3 Bi at 2.75 to 2.95 Å and 6 Pd at 2.81 to 3.14 Å", "Pd2": "7 Pd at 2.77 to 3.14 Å and 5 Bi (2 at 2.82, 2 at 2.88 and 1 at 3.50 Å)", "Pd4": "1 Te at 2.59 Å, 5 Pd (2 at 2.79, 2 at 2.97 and 1 at 3.02 Å) and 3 Bi (2 at 2.80 and 1 at 3.00 Å)", "Pd5": "1 Te at 2.63 Å, 5 Pd (4 at 2.77 to 2.95 and 1 at 3.50 Å) and 3 Bi (1 at 2.80, 1 at 2.81 and 1 at 2.89 Å)", "Pd6": "3 Bi (1 at 2.77, 1 at 2.83 and 1 at 2.90 Å), 7 Pd (6 at 2.78 to 3.08 and 1 at 3.50 Å) and 1 Te at 2.83 Å", "Bi1": "8 Pd (7 at 2.75 to 3.00 and 1 at 3.50 Å)", "Bi2": "9 Pd at 2.80 to 2.95 Å", "Te": "7 Pd at 2.58 to 2.83 Å"}, "shortest_distances_of_other_pairs_Å": {"Bi–Bi": 3.55}, "lowest_mixture_of_other_formulas": [{"formula": "Pd5Bi2", "space_group": "C2/m", "share_of_atoms": 0.681, "formation_energy_eV_per_atom": -0.256, "structure_is_from": "the Materials Project"}, {"formula": "Pd3Te2", "space_group": "R32", "share_of_atoms": 0.208, "formation_energy_eV_per_atom": -0.398, "structure_is_from": "OQMD"}, {"formula": "PdBi", "space_group": "P6_3/mmc", "share_of_atoms": 0.111, "formation_energy_eV_per_atom": -0.298, "structure_is_from": "the Materials Project"}], "energy_above_that_mixture_meV_per_atom": 104}, "notes_on_the_results": {"notes": ["No lower state came from starting with parallel spins."]}, "run_times": {"relaxation_and_ground_state": ["The learned potential PET-MAD, first guess at the structure, which DFT may not use (12 atoms): 31 s on 4 vCPUs (AMD EPYC).", "r²SCAN single point, 2 runs (12 atoms): 24 s (128 k-points, light settings) and 29 s (36 k-points, spin-polarised) on 4 vCPUs (Intel Xeon).", "r²SCAN single point, 3 runs (12 atoms): from 21 s (128 k-points, spin-polarised, light settings) to 34 s (384 k-points) on 16 vCPUs (Intel Xeon), summing to 78 s.", "r²SCAN relaxation, 2 runs (12 atoms): 25 s (180 k-points, 6 steps) and 90 s (384 k-points, 5 steps) on 16 vCPUs (Intel Xeon).", "r²SCAN single point with band energies (12 atoms, 192 k-points, bands at 282 k-points): 70 s on 16 vCPUs (Intel Xeon).", "r²SCAN single point with density of states (12 atoms, 80 k-points, 640-point k-mesh for the density of states): 39 s on 16 vCPUs (Intel Xeon).", "r²SCAN+SOC single point with density of states (12 atoms, 80 k-points, 640-point k-mesh for the density of states): 97 s on 16 vCPUs (Intel Xeon).", "Together these used 1.9 vCPU-hours."]}}